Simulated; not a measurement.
{"formula": "YFeO3", "space_group": "Pnma", "property": "relaxed structure and ground state", "method": {"name": "r²SCAN+D3", "program": "dft", "in_general": "The crystal is relaxed with density functional theory in a plane-wave PAW code, using r²SCAN+D3, with spin. That is r²SCAN, a meta-GGA functional, with the D3(BJ) correction for dispersion forces. DFT starts from a learned potential's guess (PET-MAD or PET-OMat) where that lies near the starting structure, and from the starting structure too where the guess goes far. A few collinear magnetic orders are tried wherever a moment survives, and the relaxation keeps the starting symmetry unless such an order lowers it. All this is at 0 K, for perfectly ordered crystals, without zero-point energy, spin–orbit coupling or a Hubbard U. D3 adds an attraction between pairs of atoms, whose strength goes by their elements and their numbers of neighbours. It is used with Becke–Johnson damping and without its three-body term. D4 has one, but its pair terms differ too, since they depend on charges and have other fitted numbers. In the binding between layers, chains or molecules, that difference outweighed the triples in about half of 38 crystals that we compared. For some elements the pairs' strength can change abruptly with the number of neighbours, which put steps of up to 75 meV per atom in the energies of their measured crystals as we scaled the cells. Such steps turned up with Cr, Mn, Fe, Co, Ni, Ge, Mo, Tc, Ru, Pd, In, Sn, W, Re, Tl and Pb, though seldom with some of them."}, "notes": ["The dispersion term of r²SCAN+D3 can change abruptly with an atom's number of neighbours. As we scaled measured crystals' cells, this put steps of up to 43 meV per atom in the energies of some with Fe. We didn't check this crystal or its elements' references for such a step. One could make its cell and energy wrong."], "structure": {"cell": {"a": 5.59, "b": 7.577, "c": 5.254}, "sites": [["Y", "4c", 0.0704, 0.25, 0.4809], ["Fe", "4a", 0, 0, 0], ["O", "4c", 0.4609, 0.25, 0.6112], ["O", "8d", 0.1953, 0.5571, 0.6923]], "relaxed_in": "r²SCAN+D3", "starting_structure": "a measured one from the Crystallography Open Database", "before_relaxation": {"space_group": "Pnma", "cell": {"a": 5.588, "b": 7.595, "c": 5.274}, "sites": [["Y", "4c", 0.0685, 0.25, 0.4821], ["Fe", "4a", 0, 0, 0], ["O", "4c", 0.4603, 0.25, 0.6104], ["O", "8d", 0.1954, 0.5567, 0.6922]]}}, "values": {"volume_Å3_per_atom": 11.13, "density_g_per_cm3": 5.75, "formation_energy_eV_per_atom": -2.85, "band_gap_eV": 1.65, "least_direct_gap_eV": 1.65, "magnetic_order": "antiferromagnetic", "net_spin_moment_μB_per_formula_unit": 0.0, "largest_atomic_spin_moment_μB": 3.8}, "measured": ["Measured at an unlisted temperature: a = 5.588 Å, b = 7.595 Å and c = 5.274 Å (Acta Crystallographica B, 1995; COD 2101386). The relaxed volume is 0.6% smaller. In the measured cell, the relaxed fractional coordinates put every atom within 0.02 Å of its measured place."], "notes_on_the_results": {"notes": ["Relaxed YFeO₃: space group Pnma, 20 atoms in the primitive cell, 11.13 Å³ per atom, 5.75 g/cm³", "Neighbours: Y has 8 O at 2.23 to 2.67 Å [1 more O at 3.17 Å]. Fe has 6 O (2 at 1.99, 2 at 2.00 and 2 at 2.03 Å) [FeO₆ octahedron]. O1 has 2 Fe at 1.99 Å (144° apart) and 2 Y at 2.23 and 2.29 Å. O2 has 2 Fe at 2.00 and 2.03 Å (145° apart) and 3 Y (1 at 2.27, 1 at 2.48 and 1 at 2.67 Å). The shortest Y–Fe distance is 3.06 Å, Y–Y 3.70 Å and Fe–Fe 3.79 Å.", "Formation energy: −2.850 eV per atom, from hcp Y (space group P6_3/mmc, ferromagnetic in r²SCAN+D3, unlike the real metal; the moments lower it by about 40 meV per atom), ferromagnetic bcc Fe (space group Im-3m) and O₂ molecules.", "Magnetism: antiferromagnetic, with no net moment. Spins are opposed in all of the Fe–Fe pairs at 3.79 Å and in all at 3.84 Å. The spins form alternating (110) layers, 2.2 Å apart. The pairs that O bridges at over 140° are Fe–O–Fe at 3.79 Å (144°) and 3.84 Å (145°), all opposed. The moments within atomic spheres, whose radii are about 0.4 of each atom's shortest bond and so grow with it, are Fe ±3.80 μB.", "This is the lowest state found from 18 collinear starts. On the structure relaxed from parallel spins, rougher runs with fewer k-points give the states these energies in meV per Fe, by the share of Fe–Fe pairs that are opposed: this order (all at 3.80 Å, all at 3.85 Å and none at 5.28 Å), −275; half at 3.80 Å, all at 3.85 Å and none at 5.28 Å, −239; none at 3.80 Å, all at 3.85 Å and none at 5.28 Å, −199; all at 3.80 Å, half at 3.85 Å and none at 5.28 Å, −196; parallel, 0. With each relaxed and with the full k-points, this state lies 285 meV per Fe below parallel spins. The list leaves out further states, from −194 up.", "Band gap (r²SCAN+D3): 1.65 eV, direct, at the zone-boundary point k = (0, 0.5, 0.5). Here k is in the reciprocal axes of the conventional cell."]}, "run_times": {"this_calculation": ["r²SCAN+D3 single point, 5 runs (20 atoms): from 6 s (72 k-points, light settings) to 40 s (72 k-points, spin-polarised, light settings) on 4 vCPUs, summing to 2.0 min.", "r²SCAN+D3 single point, 19 runs (spin-polarised): from 10 s (20 atoms, 72 k-points, light settings) to 34 s (40 atoms, 32 k-points, light settings) on 16 vCPUs, summing to 6.4 min.", "r²SCAN+D3 relaxation, 2 runs (20 atoms, spin-polarised): 42 s (54 k-points, 8 steps) and 46 s (90 k-points, 7 steps) on 16 vCPUs (AMD EPYC).", "r²SCAN+D3 single point with band energies, 2 runs (20 atoms, 180 k-points, spin-polarised): 17 s (bands at 20 k-points) and 27 s (bands at 102 k-points) on 16 vCPUs (AMD EPYC).", "s-dftd3, D3 dispersion energies at several volumes (20 atoms): 1 s on 4 vCPUs (Intel Xeon).", "Together these used 2.4 vCPU-hours."]}}